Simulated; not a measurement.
{"formula": "BiTeBr", "space_group": "P3m1", "property": "refractive index and optical absorption", "method": {"name": "r²SCAN+rVV10 by independent particles, moved to HSE06's gap, without excitons, local fields, phonons or spin–orbit coupling", "program": "dft", "known_error": "In our test on PbTe, whose gap spin–orbit coupling nearly closes, this method falsely made it a solar cell of 28% efficiency."}, "notes": ["Local fields would lower the index and the absorption most for light polarised perpendicular to its layers. In our tests on four layered semiconductors, that index less the one within the layers was 0.2 to 0.6 too high, so a large birefringence may be half the real one, and a small one many times too small or of the wrong sign. If p, d or f levels of Bi and Te form a band edge, spin–orbit coupling mixes them, which can brighten a weak or forbidden transition, though not one that parity forbids, and can shrink the spread between polarisations.", "The onsets share the error of HSE06's gap. In our tests on 56 compounds of Tl, Pb or Bi, HSE06 without spin–orbit coupling missed the measured gap by 0.5 eV on average, and was usually too wide.", "The remaining notes are on the crystal's structure and ground state.", "The ground state's two gaps alone don't show whether spin–orbit coupling has inverted the bands.", "Without spin–orbit coupling, the gap in r²SCAN+rVV10 of a compound of Pb, Bi or Po can be far wider than the real one, as it is in PbTe and Bi₂Te₃.", "With spin–orbit coupling a gap in r²SCAN+rVV10 is usually too narrow, unless the bands are inverted, so it needn't be nearer the real one than the gap without."], "caution": "Some of these results are doubtful; see the notes after them.", "structure": {"cell": {"a": 4.282, "c": 6.624}, "sites": [["Bi", "1a", 0, 0, 0], ["Te", "1b", "1/3", "2/3", 0.2621], ["Br", "1c", "2/3", "1/3", 0.7172]], "relaxed_in": "r²SCAN+rVV10", "starting_structure": "a calculated one from the Materials Project"}, "values": {"refractive_index_at_long_wavelengths": 3.14, "electronic_permittivity": 9.83, "refractive_index_at_589_nm": 3.83, "refractive_index_at_589_nm_by_polarisation": {"across c": 4.0, "along c": 3.45}, "birefringence_at_long_wavelengths": 0.271, "birefringence_at_589_nm": 0.556, "abbe_number": null, "onset_of_direct_absorption_at_1_per_μm_eV": 1.94, "onset_above_band_gap_eV": 0.23, "onset_of_direct_absorption_at_10_per_μm_eV": 2.43, "direct_absorption_at_589_nm_per_μm": 1.8, "efficiency_of_an_ideal_solar_cell_0.5_μm_thick_by_direct_absorption_percent": 22.2}, "ground_state": {"method": "r²SCAN+rVV10", "program": "dft", "energy_above_hull_meV_per_atom": 0, "magnetic_order": "none"}, "notes_on_the_results": {"notes": ["Spin–orbit coupling takes much of HSE06's gap, so this spectrum, which lacks it, may be far from the real one.", "Every transition is moved up by 0.28 eV, which makes the least direct gap 1.72 eV, as in HSE06. That is also its band gap, to within 0.02 eV.", "The transition across r²SCAN+rVV10's least direct gap, at A, is weak: its Kane energy 2|p|²/m is 0.79 eV, as a mean over polarisations (0.00 across c and 2.4 along c). The first transition at that point whose mean Kane energy is 1 eV or more lies 0.63 eV higher.", "Some polarisation reaches 1 per μm at 1.79 eV, and at 2.00 eV all of them do, a spread of 0.21 eV. By axis, it is first reached at 2.00 eV across c and 1.79 eV along c.", "Up to 9 eV, the mean ε₂, smoothed by 0.1 eV, has a peak of 20 at 4.0 eV.", "Light of 589 nm lies above the direct gap, so the index there is the real part of a complex one, which we haven't tested and which can change fast with the wavelength. The mean index rises by 0.6796 from 656 to 486 nm, for an Abbe number of 4.2, which doesn't count, since the crystal absorbs at or near those wavelengths.", "Sunlight (AM1.5G) offers 22.2 mA/cm² above the band gap of 1.71 eV, of which a film 500 nm thick on a mirror, with no reflection at its front, absorbs 17.2. With only the radiative loss of a perfect absorber with that gap, a film's efficiency would be 22.2%.", "Spin–orbit coupling, which is left out, narrows the least direct gap by 1.08 eV, and may move the onsets by as much. The absorption at 589 nm could then be much stronger. A solar cell's efficiency could be far from this one."]}, "run_times": {"this_property": ["HSE06 single point with band energies (3 atoms, 196 k-points, bands at 3 k-points): 24 s on 16 vCPUs (AMD EPYC).", "r²SCAN+rVV10 single point with independent-particle optics (3 atoms, 240 k-points, 38 bands, k·p interpolation between the k-points): 27 s on 4 vCPUs (Intel Xeon).", "r²SCAN+rVV10 single point with independent-particle optics (3 atoms, 240 k-points, 1 k-point for the optics, 6 empty bands): 12 s on 4 vCPUs (AMD EPYC).", "Together these used 9.0 vCPU-minutes."]}}